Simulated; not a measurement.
{"formula": "BaSi2O5", "space_group": "Pnma", "property": "band gap under pressure", "method": {"name": "r²SCAN, from cells of slightly less and more volume with the shape and atoms relaxed, at 0 K", "program": "dft", "known_error": "In our tests of r²SCAN on nine mostly stiff crystals without moments, the gap's dE/d ln V was on average 1.0 eV from the measured one and its dE/dP 7 meV per GPa, though a soft crystal's error per GPa can be many times that."}, "notes": ["The remaining notes are on the crystal's structure and ground state.", "The gap in r²SCAN is typically 20 to 30% too narrow, by our tests."], "structure": {"cell": {"a": 13.557, "b": 7.7, "c": 4.633}, "sites": [["Ba", "4c", 0.0437, 0.25, 0.2152], ["Si", "8d", 0.1834, 0.5481, 0.6378], ["O", "4c", 0.3384, 0.25, 0.0448], ["O", "8d", 0.0865, 0.0375, 0.7619], ["O", "8d", 0.219, 0.0541, 0.3459]], "relaxed_in": "r²SCAN", "starting_structure": "a measured one from the Crystallography Open Database"}, "values": {"gap_slope_with_pressure_meV_per_GPa": 64.2, "gap_slope_with_log_volume_eV": -3.65, "least_direct_gap_slope_with_log_volume_eV": -3.17, "hydrostatic_bulk_modulus_GPa": 56.9}, "ground_state": {"method": "r²SCAN", "program": "dft", "energy_above_hull_meV_per_atom": 0, "band_gap_eV": 5.5, "magnetic_order": "none"}, "notes_on_the_results": {"notes": ["With 2% less and more volume (steps of 0.02 in ln V), and the shape and atoms relaxed, the pressure changes by +1.18 and −1.10 GPa, which is a bulk modulus of 56.9 GPa. Each 1% of volume changes a by 0.27%, b by 0.26% and c by 0.47%.", "The r²SCAN gap changes by +73 meV when squeezed and by −73 meV when stretched, so dE/d ln V is −3.65 eV and dE/dP is 64.2 meV per GPa.", "The least direct gap changes by +63 meV when squeezed and by −64 meV when stretched, so its dE/d ln V is −3.17 eV and its dE/dP is 55.8 meV per GPa."]}, "run_times": {"this_property": ["r²SCAN relaxation in a fixed cell, 6 runs (32 atoms, 108 k-points): from 29 s (4 steps) to 83 s (9 steps) on 16 vCPUs (AMD EPYC), summing to 5.6 min.", "r²SCAN single point with band energies, 3 runs (32 atoms, 24 k-points): from 6 s (bands at 25 k-points) to 16 s (bands at 29 k-points) on 16 vCPUs, summing to 37 s.", "Together these used 99 vCPU-minutes."]}}